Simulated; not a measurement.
{"material": "amorphous Zr₇₂Ti₁₈N₁₀", "nominal_atomic_percent": {"N": 10.0, "Ti": 18.0, "Zr": 72.0}, "how_its_cells_were_made": "The learned potential PET-MAD-S 1.6 cooled 6 melts of about 100 atoms (starting temperature 3200 to 3400 K) at 73 to 680 K/ps, with its pressure corrected to DFT's, to 45% of their starting temperature, and then to 300 K in a few ps. VASP, in r²SCAN at one k-point, without spin, then relaxed each glass's atoms and volume at 0 K. Springs keep nitrogen atoms from pairing while a cell is hot, so a real melt might lose that nitrogen as gas. So fast a quench leaves more disorder than a real glass has, and the composition may really crystallise or unmix.", "cell": "Number 4 of 6. One cell's values scatter about the glass's.", "atoms_in_the_cell": {"N": 10, "Ti": 18, "Zr": 72}, "structure": {"method": "A learned potential's quench, relaxed in r²SCAN by VASP.", "cubic_cell_side_angstrom": 12.704, "positions_angstrom": {"N": [[1.21, 1.65, 9.47], [0.42, 0.89, 1.87], [9.68, 5.55, 7.59], [4.33, 9.9, 9.08], [11.94, 7.47, 6.37], [8.94, 12.65, 5.05], [11.08, 2.65, 12.63], [4.99, 8.31, 5.48], [11.73, 4.81, 1.58], [8.54, 9.55, 7.53]], "Ti": [[1.5, 12.39, 10.16], [12.42, 11.57, 5.7], [5.05, 8.59, 10.5], [1.72, 10.04, 4.56], [9.22, 3.55, 4.3], [1.44, 0.23, 0.23], [4.43, 8.49, 7.51], [0.56, 11.62, 2.54], [10.39, 1.16, 5.73], [4.76, 9.69, 0.32], [3.69, 4.23, 9.81], [8.13, 4.52, 6.54], [7.6, 7.49, 10.62], [1.58, 4.92, 11.61], [10.46, 6.36, 1.93], [3.04, 7.59, 5.13], [4.41, 10.28, 5.31], [10.03, 3.47, 1.6]], "Zr": [[6.61, 10.13, 8.59], [8.33, 7.33, 7.78], [6.13, 3.16, 8.17], [4.21, 2.43, 5.71], [5.73, 6.26, 5.58], [12.58, 7.87, 4.18], [2.44, 6.66, 9.24], [2.29, 9.44, 9.89], [2.45, 12.67, 5.18], [3.23, 1.55, 8.44], [7.15, 11.54, 4.6], [11.3, 4.83, 11.96], [7.24, 10.43, 11.5], [2.65, 4.88, 3.91], [3.61, 11.3, 2.58], [0.79, 6.06, 1.37], [4.45, 11.69, 10.4], [10.14, 6.37, 5.47], [11.04, 3.82, 6.99], [7.62, 0.4, 0.06], [2.39, 8.46, 2.38], [6.79, 10.83, 1.89], [12.12, 10.81, 11.71], [0.88, 3.89, 8.92], [2.39, 1.58, 2.82], [7.1, 7.94, 0.69], [8.83, 4.85, 9.54], [1.03, 8.59, 7.05], [9.1, 11.65, 7.09], [9.73, 9.49, 9.42], [2.89, 11.11, 7.73], [1.21, 2.75, 5.73], [10.56, 9.15, 6.43], [7.67, 1.6, 6.01], [3.59, 3.72, 0.94], [9.61, 1.83, 8.57], [4.98, 5.94, 2.06], [8.42, 5.37, 0.01], [11.11, 0.6, 0.83], [11.95, 4.39, 3.77], [5.77, 6.15, 8.79], [8.98, 8.7, 3.19], [0.25, 7.63, 11.39], [12.1, 10.94, 8.51], [5.41, 8.49, 3.27], [4.53, 0.51, 0.45], [2.05, 10.14, 0.02], [10.37, 11.26, 3.93], [6.78, 3.17, 1.3], [10.02, 7.83, 12.01], [2.44, 2.21, 11.26], [6.23, 3.62, 4.15], [12.12, 1.85, 10.83], [0.29, 2.99, 1.06], [3.2, 7.16, 12.29], [9.05, 2.5, 11.66], [8.72, 1.06, 3.04], [5.6, 5.38, 11.72], [0.59, 5.7, 6.15], [5.5, 0.88, 3.29], [3.39, 5.07, 6.97], [7.19, 0.32, 9.46], [5.44, 12.57, 6.98], [7.81, 5.9, 3.19], [12.05, 1.31, 3.72], [12.05, 9.06, 1.51], [7.15, 9.03, 5.8], [11.36, 6.77, 8.45], [9.94, 12.32, 10.47], [9.56, 10.63, 0.83], [5.79, 2.45, 11.12], [12.7, 1.02, 7.77]]}}, "density": {"method": "The volume that VASP's r²SCAN gave after the learned potential's quench.", "known_error": "Against 31 measured amorphous metals it was 3% high on average, and its root-mean-square error in a change was 9%.", "g_per_cm3": 6.13}, "resistivity": {"method": "Calculated by the Kubo–Greenwood formula, in r²SCAN without spin, by our plane-wave PAW DFT code, at 500 eV on a shifted 3×3×3 mesh. The formula's delta function is broadened to a half-width of 0.1 eV at 1/e of its height. The conductivity is averaged over the axes. The structure is VASP's relaxed one, with no thermal motion, so the temperature enters only by the Fermi function. Spin–orbit coupling, localisation beyond the cell, and a real sample's impurities, voids and surfaces are left out.", "known_error": "It narrowly missed our bar on 93 measured amorphous metals with under 40% of Mn, Fe and Co. It was about 10% low on average, and the root-mean-square error of the logarithm was 26% (32% among films), against 53% for one constant. By a split made afterwards, the 71 that are based on transition metals give 21% against 28%, with 83% of clearly different pairs in the right order, where our bar is 85%. All ten that measure over 300 µΩ cm came out at 0.4 to 0.7 of that. Only one of the 93 held nitrogen, and none was a boride or phosphide of an early transition metal.", "at_300_k_microohm_cm": 174.0, "at_other_broadenings_microohm_cm": {"0.05 eV": 178.0, "0.2 eV": 163.0, "0.4 eV": 157.0}, "notes_on_the_results": {"cautions": ["Among the checked alloys that were calculated at 100 to 200 µΩ cm, one constant did as well as this method (22%), so a small difference from another such alloy may not be real."]}}, "density_of_states": {"method": "Our sums over the same levels, in r²SCAN without spin, by our plane-wave PAW DFT code, each broadened by exp(−x²/s²) with s = 0.15 eV, and counting both spins.", "known_error": "It wasn't checked against measurements. A measured Sommerfeld coefficient is larger than the bare one, by the electrons' coupling to vibrations and spins.", "at_the_fermi_level_per_ev_and_atom": 1.0}, "run_times": ["r²SCAN ground state and Kubo–Greenwood sums in our DFT code (100 atoms): 327 s on 16 vCPUs (AMD EPYC)."]}